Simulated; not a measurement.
{"formula": "ZrS2", "space_group": "P-3m1", "property": "relaxed structure and ground state", "method": {"name": "r²SCAN+rVV10", "program": "dft", "in_general": "The crystal is relaxed with density functional theory in a plane-wave PAW code, using r²SCAN+rVV10, with spin. That is r²SCAN, a meta-GGA functional, with the nonlocal rVV10 term for dispersion forces. DFT starts from a learned potential's guess (PET-MAD or PET-OMat) where that lies near the starting structure, and from the starting structure too where the guess goes far. A few collinear magnetic orders are tried wherever a moment survives, and the relaxation keeps the starting symmetry unless such an order lowers it. All this is at 0 K, for perfectly ordered crystals, without zero-point energy, spin–orbit coupling or a Hubbard U."}, "values": {"volume_Å3_per_atom": 22.84, "density_g_per_cm3": 3.76, "formation_energy_eV_per_atom": -1.796, "cohesive_energy_eV_per_atom": 5.84, "band_gap_eV": 1.16, "least_direct_gap_eV": 1.8, "magnetic_order": "none"}, "structure": {"cell": {"a": 3.674, "c": 5.86}, "sites": [["Zr", "1a", 0, 0, 0], ["S", "2d", "1/3", "2/3", 0.2462]], "relaxed_in": "r²SCAN+rVV10", "starting_structure": "a calculated one from the Materials Project", "before_relaxation": {"space_group": "P-3m1", "cell": {"a": 3.691, "c": 6.041}, "sites": [["Zr", "1a", 0, 0, 0], ["S", "2d", "1/3", "2/3", 0.2379]]}}, "notes_on_the_results": {"notes": ["Relaxed ZrS₂: space group P-3m1, 3 atoms in the primitive cell, 22.84 Å³ per atom, 3.76 g/cm³", "Neighbours: Zr has 6 S at 2.57 Å [ZrS₆ octahedron]. S has 3 Zr at 2.57 Å. The shortest Zr–Zr distance is 3.67 Å.", "The strongest bonds, judged by their lengths, form layers, and the shortest contact between those is S–S at 3.65 Å.", "Formation energy: −1.796 eV per atom, from ω-Zr (space group P6/mmm, lower in r²SCAN+rVV10 than its usual form) and orthorhombic S₈ (space group Fddd).", "Cohesive energy: 5.84 eV per atom, from free atoms. The elements' own are Zr 5.98, S 3.08. The calculated values leave out spin–orbit coupling, which lowers the cohesive energy of this crystal by 0.05 eV per atom, to 5.79. That estimate has only the changes in the elements' own cohesive energies.", "Magnetism: no moments survive from a start with parallel spins.", "Band gap (r²SCAN+rVV10): 1.16 eV, indirect, from a point near k = (0.06, 0.03, 0) to L. The least direct gap is 1.80 eV, at Γ. Here k is in the reciprocal axes of the conventional cell."]}, "run_times": {"this_calculation": ["r²SCAN+rVV10 single point (3 atoms, 144 k-points, spin-polarised): 5 s on 4 vCPUs (AMD EPYC).", "r²SCAN+rVV10 relaxation, 2 runs (3 atoms): 11 s (700 k-points, 5 steps) and 15 s (144 k-points, 9 steps) on 4 vCPUs (AMD EPYC).", "r²SCAN+rVV10 single point with band energies, 2 runs (3 atoms, 144 k-points): 3 s (bands at 127 k-points) and 3 s (bands at 41 k-points) on 4 vCPUs (AMD EPYC).", "Together these used 2.5 vCPU-minutes."]}}